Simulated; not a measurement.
{"formula": "ThRu2Si2", "space_group": "I4/mmm", "property": "shifts of the vibrations at Γ with pressure", "method": {"name": "harmonic modes at Γ, from force constants by perturbation theory in r²SCAN, in cells with 2% less and more volume, with the shape and atoms relaxed", "program": "The DFT code, with our own scripts for the modes and their slopes", "known_error": "In our only test on a metal, Sb, the slope was nearly twice the measured one, while in 14 insulators without moments, half of 62 measured slopes, all under 10 cm⁻¹ per GPa, were met within 0.4."}, "notes": ["A Grüneisen parameter is −d ln ν/d ln V, and a slope is that times the frequency over the bulk modulus, both at zero pressure and 0 K.", "In our tests, two codes' Grüneisen parameters differed by up to 0.15 for lines above 170 cm⁻¹, and mostly by up to 0.4 for those from 90 to 150, and none under 90 was compared. For a line near 90 cm⁻¹ that pressure softens fast, they were −5.9 and −4.4.", "In our tests on 20 non-magnetic metals in r²SCAN, 1.5 times the k-points along each axis changed the highest line's Grüneisen parameter by 3% or less in 18, and by 10 and 14% in the other two.", "The k-points can move a metal's low modes far: in our tests a denser mesh raised one by half in one metal, and made a large imaginary one real in another.", "The vibrations are calculated without spin–orbit coupling, which can shift them with such heavy atoms."], "caution": "Some of these results are doubtful; see the notes after them.", "structure": {"cell": {"a": 4.209, "c": 9.744}, "sites": [["Th", "2a", 0, 0, 0], ["Ru", "4d", 0, 0.5, 0.25], ["Si", "4e", 0, 0, 0.3664]], "relaxed_in": "r²SCAN", "starting_structure": "a calculated one from the Materials Project"}, "values": {"highest_mode_slope_cm-1_per_GPa": 2.8, "highest_mode_gruneisen_parameter": 1.24, "least_gruneisen_parameter_of_modes_from_50_cm-1": 0.9, "modes": [{"frequency_cm-1": 108, "symmetry": "Eu", "allowed_in": "infrared", "gruneisen_parameter": 2.4, "slope_cm-1_per_GPa": 1.5, "kinetic_energy_and_motion": "Th 52%, Ru 43%"}, {"frequency_cm-1": 114, "symmetry": "A2u", "allowed_in": "infrared", "gruneisen_parameter": 2.8, "slope_cm-1_per_GPa": 1.8, "kinetic_energy_and_motion": "Th 52%, Ru 41%"}, {"frequency_cm-1": 168, "symmetry": "B1g", "allowed_in": "Raman", "gruneisen_parameter": 1.4, "slope_cm-1_per_GPa": 1.4, "kinetic_energy_and_motion": "Ru 100%"}, {"frequency_cm-1": 217, "symmetry": "Eg", "allowed_in": "Raman", "gruneisen_parameter": 0.9, "slope_cm-1_per_GPa": 1.1, "kinetic_energy_and_motion": "Ru 82%, Si 18%"}, {"frequency_cm-1": 337, "symmetry": "A2u", "allowed_in": "infrared", "gruneisen_parameter": 1.07, "slope_cm-1_per_GPa": 2.1, "kinetic_energy_and_motion": "Si 82%, Ru 18%; stretches Ru–Si"}, {"frequency_cm-1": 367, "symmetry": "Eu", "allowed_in": "infrared", "gruneisen_parameter": 1.35, "slope_cm-1_per_GPa": 2.9, "kinetic_energy_and_motion": "Si 84%, Ru 16%; stretches Ru–Si"}, {"frequency_cm-1": 382, "symmetry": "A1g", "allowed_in": "Raman", "gruneisen_parameter": 2.33, "slope_cm-1_per_GPa": 5.2, "kinetic_energy_and_motion": "Si 100%"}, {"frequency_cm-1": 386, "symmetry": "Eg", "allowed_in": "Raman", "gruneisen_parameter": 1.24, "slope_cm-1_per_GPa": 2.8, "kinetic_energy_and_motion": "Si 82%, Ru 18%; stretches Ru–Si"}], "bulk_modulus_GPa": 172, "percent_change_of_axes_for_1_percent_of_volume": {"a": 0.27, "c": 0.45}}, "ground_state": {"method": "r²SCAN", "program": "dft", "energy_above_hull_meV_per_atom": 0, "magnetic_order": "none"}, "notes_on_the_results": {"notes": ["If it's really a metal, free electrons largely hide the infrared lines.", "A separate calculation of its harmonic spectrum, by frozen waves, found no imaginary mode at its own wavevectors."]}, "run_times": {"this_property": ["r²SCAN relaxation in a fixed cell, 4 runs (5 atoms, 1,125 k-points): from 13 s (2 steps) to 39 s (3 steps) on 4 vCPUs (Intel Xeon), summing to 89 s.", "r²SCAN relaxation in a fixed cell (5 atoms, 1,125 k-points, 2 steps): 5 s on 16 vCPUs (Intel Xeon).", "r²SCAN DFPT Γ-point phonons with their ground state, 3 runs (5 atoms, 1,125 k-points): 88 s to 2.1 min each on 16 vCPUs (Intel Xeon), summing to 5.1 min.", "Together these used 89 vCPU-minutes."]}}